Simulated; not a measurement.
{"formula": "VBrCl", "space_group": "P3m1", "property": "refractive index and optical absorption", "method": {"name": "r²SCAN+U+rVV10 by independent particles, moved to HSE06's gap, without excitons, local fields, phonons or spin–orbit coupling", "program": "dft", "known_error": "We have no test on magnets, and in our tests on 54 other crystals with direct gaps over 1.2 eV, it missed the refractive index measured below the gap by 3% on average."}, "notes": ["In a magnet one shift for all transitions is crude, and those within an ion's own shell, which colour many such crystals, are missing. Its magnetic order, with its orbitals, has less symmetry than the given structure, and so adds to any difference between polarisations. Domains, or warmth, would average that part out. Local fields would lower the index and the absorption most for light polarised perpendicular to its layers. In our tests on four layered semiconductors, that index less the one within the layers was 0.2 to 0.6 too high, so a large birefringence may be half the real one, and a small one many times too small or of the wrong sign.", "The onsets share the error of HSE06's gap. In our tests on 44 magnetic insulators of 3d metals, HSE06 missed the measured gap, mostly an edge of absorption, by 0.7 eV on average, and was usually too wide.", "The remaining notes are on the crystal's structure and ground state.", "In our tests on five chlorides and bromides, the gap in r²SCAN with a U was up to 1.5 eV too narrow.", "r²SCAN+U+rVV10 can choose the wrong magnetic order, or give one to a crystal that really has none."], "caution": "Some of these results are doubtful; see the notes after them.", "structure": {"cell": {"a": 3.684, "c": 6.004}, "sites": [["V", "1a", 0, 0, 0], ["Br", "1b", "1/3", "2/3", 0.2568], ["Cl", "1c", "2/3", "1/3", 0.7759]], "relaxed_in": "r²SCAN+U+rVV10 (U = 1 eV on V)", "starting_structure": "a calculated one from the Alexandria database"}, "values": {"refractive_index_at_long_wavelengths": 1.92, "electronic_permittivity": 3.7, "refractive_index_at_589_nm": 1.96, "refractive_index_at_589_nm_by_polarisation": {"across c": 1.99, "along c": 1.91}, "birefringence_at_long_wavelengths": 0.069, "birefringence_at_589_nm": 0.079, "abbe_number": 33, "onset_of_direct_absorption_at_1_per_μm_eV": 4.28, "onset_above_band_gap_eV": 0.07, "onset_of_direct_absorption_at_10_per_μm_eV": 5.42, "direct_absorption_at_589_nm_per_μm": 0, "efficiency_of_an_ideal_solar_cell_0.5_μm_thick_by_direct_absorption_percent": 0.0}, "ground_state": {"method": "r²SCAN+U+rVV10", "program": "dft", "energy_above_hull_meV_per_atom": 10, "magnetic_order": "antiferromagnetic"}, "notes_on_the_results": {"notes": ["Every transition is moved up by 1.06 eV, which makes the least direct gap 4.21 eV, as in HSE06. That is also its band gap, to within 0.02 eV.", "The transition across r²SCAN+U+rVV10's least direct gap is weak: its Kane energy 2|p|²/m is 0.02 eV, as a mean over polarisations. The first transition at that point whose mean Kane energy is 1 eV or more lies 2.52 eV higher.", "The polarisations' onsets lie close together: their spread, from where one reaches 1 per μm to where all do, is 0.06 eV.", "Up to 11 eV, the mean ε₂, smoothed by 0.1 eV, has peaks of 0.57 at 4.7 eV, 1.5 at 5.6 eV, 6.5 at 8.0 eV and 5.2 at 10.6 eV.", "The order of its spins splits polarisations that the given structure makes alike, so the spread of the onsets is unsure, and the birefringence may owe something to that order.", "The remaining notes are on the crystal's structure and ground state.", "A non-collinear magnetic order, of which none was calculated, is likely to be lower.", "In its magnetic order, a distortion strains the crystal by up to 0.6% and shifts atoms by up to 0.03 Å, which is averaged out in the structure that is given."]}, "run_times": {"this_property": ["HSE06 single point with band energies (12 atoms, 3×3×3 k-mesh, bands at 9 k-points, spin-polarised): 2.1 min on 16 vCPUs (Intel Xeon).", "r²SCAN+U+rVV10 single point with independent-particle optics (12 atoms, 288 k-points, 127 bands, k·p interpolation between the k-points, spin-polarised): 2.9 min on 16 vCPUs (Intel Xeon).", "r²SCAN+U+rVV10 single point with independent-particle optics (12 atoms, 288 k-points, 1 k-point for the optics, 44 empty bands, spin-polarised): 84 s on 16 vCPUs (Intel Xeon).", "Together these used 1.7 vCPU-hours."]}}